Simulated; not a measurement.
{"formula": "LaRuP2", "space_group": "P2_1/m", "property": "electric field gradients and quadrupole couplings", "method": {"name": "r²SCAN", "program": "dft", "known_error": "In our tests on 74 crystals, 83 quadrupole couplings of various elements lay typically 10% from the measured ones, and within 25% four times in five, though small ones can be far off."}, "notes": ["The gradients are for atoms at rest. Vzz is the tensor's principal value of largest size. A coupling is the size of eQVzz/h, for the isotope's tabulated quadrupole moment Q (Stone, IAEA, INDC(NDS)-0833, 2021). A site's number counts its element's sites in the structure's order."], "caution": "Some of these results are doubtful; see the notes after them.", "structure": {"cell": {"a": 4.069, "b": 3.983, "c": 9.94, "beta": 93.04}, "sites": [["La", "2e", 0.212, 0.25, 0.2269], ["Ru", "2e", 0.7501, 0.25, 0.5007], ["P", "2e", 0.2651, 0.25, 0.6183], ["P", "2e", 0.6474, 0.25, 0.0066]], "relaxed_in": "r²SCAN", "starting_structure": "a calculated one from the Open Quantum Materials Database"}, "values": {"sites": {"La": {"Vzz_1e21_V_per_m2": -9.64, "asymmetry": 0.6, "Vzz_axis": "at 25° to its shortest bond (to P)", "isotope": "139La", "quadrupole_coupling_size_MHz": 48.0, "highest_NQR_line_MHz": 9.9}, "Ru": {"Vzz_1e21_V_per_m2": 4.45, "asymmetry": 0.07, "isotope": "101Ru", "quadrupole_coupling_size_MHz": 49.5, "highest_NQR_line_MHz": 14.8}, "P1": {"Vzz_1e21_V_per_m2": -1.6, "asymmetry": 0.49}, "P2": {"Vzz_1e21_V_per_m2": 11.3, "asymmetry": 0.75}}}, "ground_state": {"method": "r²SCAN", "program": "dft", "energy_above_hull_meV_per_atom": 108, "magnetic_order": "none"}, "notes_on_the_results": {"notes": ["At Ru, P1 and P2, a coarser mesh of k-points may change the gradient by up to a quarter, or by 0.04 × 10²¹ V/m² where it is small."]}, "run_times": {"this_property": ["r²SCAN single point with electric field gradients, 2 runs (8 atoms): 21 s (1,200 k-points) and 28 s (2,520 k-points) on 16 vCPUs (Intel Xeon)."]}}